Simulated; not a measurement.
{"formula": "MnPtTeO6", "space_group": "P-31c", "property": "surface energy and band edges", "of": {"face": "(0 0 0 1)", "termination": "half a plane of Mn, with 3 O at 1.25 Å beneath it as cut"}, "method": {"name": "r²SCAN+U (U = 1.7 eV on Mn) on a slab, with HSE06 for the band edges that are marked so", "program": "dft", "known_error": "Magnets with a gap are untested, and on ten faces of other crystals ionisation energies were on average 0.8 eV too low in r²SCAN and 0.4 eV off in HSE06, and up to 1.7 and 1.1 too low. No slab in those tests had a U."}, "notes": ["The slab was started in the crystal's magnetic order, and no other was tried at the face.", "The band edges are the crystal's own, and leave out the face's states in the gap.", "The moments are sizes, for each element's outermost atoms, however deep those lie. Each is within a sphere whose radius is about 0.4 of its atom's shortest bond, so a change in that bond at the face changes the value by that alone.", "The cut leaves half of one plane on each side, and a face that ends in a whole plane can have very different values.", "The cut breaks 13.0 Mn–O (2.21 Å) bonds per nm², for the two new faces together.", "With a U, the d or f electrons at a face may have several states, and no other was sought.", "The slab is bare and stoichiometric. A learned potential (PET-OMat) chose its cut and starting positions, from which r²SCAN+U relaxed it, with its middle held. A reconstruction may have been missed.", "The values leave out spin–orbit coupling.", "The remaining notes are on the crystal's structure and ground state.", "In our tests on oxides of divalent Mn or Ni, the gap in r²SCAN with a U was mostly too narrow, by up to 1.8 eV.", "r²SCAN+U can choose the wrong magnetic order, or give one to a crystal that really has none."], "values": {"surface_energy_J_per_m2": 0.75, "ionisation_energy_eV": 6.47, "electron_affinity_eV": 4.04, "ionisation_energy_hse06_eV": 7.22, "electron_affinity_hse06_eV": 3.75, "gap_at_face_eV": 2.26, "filled_surface_states_above_valence_top_eV": 0.17, "tensile_surface_stress_averaged_over_directions_N_per_m": -2.2, "outer_atoms_move_out_from_slab_middle_A": {"Mn": -0.86}, "moment_within_spheres_of_topmost_atoms_μB": {"Mn": 3.98}, "their_moment_within_spheres_in_the_crystal_μB": {"Mn": 4.3}}, "structure": {"cell": {"a": 5.168, "c": 9.218}, "sites": [["Mn", "2b", 0, 0, 0], ["Pt", "2c", "1/3", "2/3", 0.25], ["Te", "2d", "2/3", "1/3", 0.25], ["O", "12i", 0.0093, 0.3585, 0.6353]], "relaxed_in": "r²SCAN+U (U = 1.7 eV on Mn)", "starting_structure": "a calculated one from the Alexandria database", "slab": {"atoms": 108, "thickness_A": 27.7, "surface_cell": {"a": 5.17, "b": 8.95, "gamma": 90.0}}}, "ground_state": {"method": "r²SCAN+U", "program": "dft", "energy_above_hull_meV_per_atom": 0, "magnetic_order": "antiferromagnetic"}, "run_times": {"this_property": ["The learned potential PET-OMat, first guess at the structure, which DFT may not use (18 atoms): 9 s on 4 vCPUs (Intel Xeon).", "The learned potential PET-OMat, screening and relaxations of candidate slabs, 4 runs: from 87 s (at most 96 atoms, 1 face) to 4.4 min (at most 96 atoms, 11 faces) on 16 vCPUs (Intel Xeon), summing to 10 min.", "r²SCAN+U relaxation in a fixed cell, 6 runs (spin-polarised, cell with vacuum): from 1.7 min (54 atoms, 8 k-points, 7 steps) to 5.9 min (90 atoms, 15 k-points, 8 steps) on 16 vCPUs (Intel Xeon), summing to 20 min.", "r²SCAN+U single point, 12 runs (spin-polarised): from 22 s (36 atoms, 36 k-points) to 5.8 min (90 atoms, 24 k-points, cell with vacuum) on 16 vCPUs (Intel Xeon), summing to 26 min.", "r²SCAN+U single point with band energies, 3 runs (spin-polarised, cell with vacuum): from 5.2 min (108 atoms, 12 k-points, bands at 29 k-points) to 12 min (90 atoms, 24 k-points, bands at 22 k-points) on 16 vCPUs (Intel Xeon), summing to 25 min.", "r²SCAN+U single point with band energies (18 atoms, 48 k-points, bands at 1 k-point, spin-polarised): 25 s on 4 vCPUs (Intel Xeon).", "HSE06 single point with band energies (18 atoms, 48 k-points, bands at 4 k-points, spin-polarised): 57 s on 16 vCPUs (AMD EPYC).", "HSE06 single point, 3 runs (spin-polarised, cell with vacuum): from 6.0 min (72 atoms, 6 k-points) to 21 min (72 atoms, 8 k-points) on 16 vCPUs (Intel Xeon), summing to 38 min.", "Together these used 32 vCPU-hours.", "These runs were for 3 cuts of its faces together."]}}